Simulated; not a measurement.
{"formula": "MgSiO3", "space_group": "Pnma", "property": "band gap", "method": {"name": "HSE06, without phonons or spin–orbit coupling, but for the values that name the coupling", "program": "dft"}, "notes": ["HSE06's band edges were sought on its k-mesh, at points where the ground state's bands lie at or near their edges, and where its own levels pointed to a narrower gap. So a place that symmetry doesn't fix is usually taken from those bands, and is only rough.", "Coordinates of k are in the reciprocal axes of the conventional cell.", "The remaining notes are on the crystal's structure and ground state.", "The measured crystal that matches it was made under high pressure, and may be only metastable at normal pressure.", "A real form can lie above another if it is made at high pressure or temperature. DFT can also misrank two forms, as r²SCAN puts rutile above anatase, and hcp Co above bcc."], "structure": {"cell": {"a": 4.933, "b": 6.899, "c": 4.774}, "sites": [["Mg", "4c", 0.0576, 0.25, 0.4849], ["Si", "4a", 0, 0, 0], ["O", "4c", 0.466, 0.25, 0.6034], ["O", "8d", 0.2015, 0.5534, 0.6965]], "relaxed_in": "r²SCAN", "starting_structure": "a measured one from the Crystallography Open Database"}, "values": {"band_gap_eV": 7.95, "gap_type": "indirect", "valence_top_at": "near k = (0, 0.33, 0)", "conduction_bottom_at": "Γ", "least_direct_gap_eV": 8.04, "least_direct_gap_at": "Γ", "band_gap_with_spin_orbit_eV": 7.95}, "measured": ["Measured on MgSiO3 (enstatite, Pbca): band gap 8.8 eV (300 K, normal-incidence specular reflectance)."], "ground_state": {"method": "r²SCAN", "program": "dft", "energy_above_hull_meV_per_atom": 201, "band_gap_eV": 6.88, "magnetic_order": "none"}, "notes_on_the_results": {"notes": ["Spin–orbit coupling doesn't change the gap in r²SCAN on this structure, and so is taken not to change HSE06's.", "The remaining notes are on the crystal's structure and ground state.", "The crystal lies 201 meV per atom above another structure of this formula, a measured one (COD 1548551) in space group P2_1/c."], "on_the_method": {"known_error": "In our tests on 19 crystals other than halides to which it gave over 6 eV, HSE06 missed the measured gap, mostly an edge of absorption, by 0.65 eV on average, and was usually too narrow."}}, "run_times": {"this_property": ["HSE06 single point with band energies (20 atoms, 32 k-points, bands at 1 k-point): 11 s on 16 vCPUs (AMD EPYC).", "r²SCAN+SOC single point with band energies (20 atoms, 72 k-points, with a search for the band edges over many further k-points): 8 s on 16 vCPUs (AMD EPYC).", "Together these used 5.1 vCPU-minutes.", "Of these, the runs added for a study of the band edges with spin–orbit coupling (methods run: r²SCAN+SOC) used 2.1 vCPU-minutes.", "A calculation may also rest on runs that weren't added for it."]}}